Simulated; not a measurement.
{"formula": "Ga2TeSe2", "space_group": "I4_1md", "property": "effective masses", "method": {"name": "r²SCAN+rVV10 without spin–orbit coupling or phonons, as the bare bands' conductivity masses, averaged over each edge's carriers at 300 K", "program": "The DFT code and BoltzTraP2 26.3.1", "known_error": "In our tests against HSE06 with spin–orbit coupling, r²SCAN's mean masses were 8% off for the electrons of 12 semiconductors and 13% off for the holes of nine, which were mostly too light."}, "notes": ["A carrier's mass is the harmonic mean over directions.", "The distance to the next band is the least at one k-point, among the states within 0.1 eV of the edge.", "Spin–orbit coupling on its heavy atoms can change the masses markedly.", "Spin–orbit coupling splits a degenerate valence top, and can make the holes' density-of-states mass lighter.", "Coordinates of k are in the reciprocal axes of the conventional cell.", "The remaining notes are on the crystal's structure and ground state.", "The gap in r²SCAN+rVV10 is typically 20 to 30% too narrow, by our tests.", "With spin–orbit coupling a gap in r²SCAN+rVV10 is usually too narrow, so it needn't be nearer the real one than the gap without."], "structure": {"cell": {"a": 7.279, "c": 10.676}, "sites": [["Ga", "8b", 0, 0.2252, 0], ["Te", "4a", 0, 0, 0.5994], ["Se", "8b", 0, 0.2496, 0.2255]], "relaxed_in": "r²SCAN+rVV10", "starting_structure": "a calculated one from the Materials Project"}, "values": {"electron_mass_mₑ": 0.4, "electron_masses_by_direction_mₑ": {"in the ab plane": 0.39, "along c": 0.42}, "electron_density_of_states_mass_mₑ": 0.98, "effective_density_of_conduction_states_at_300_K_per_cm3": 2.4e+19, "conduction_bottom_at": "zone-boundary point k = (0.5, 0, 0.5)", "distance_to_the_next_conduction_band_eV": 0.87, "hole_mass_mₑ": 1.4, "hole_masses_by_direction_mₑ": {"in the ab plane": 1.3, "along c": 1.4}, "hole_density_of_states_mass_mₑ": 2.0, "effective_density_of_valence_states_at_300_K_per_cm3": 7.3e+19, "valence_top_at": "Γ", "distance_to_the_next_valence_band_eV": 0.0}, "ground_state": {"method": "r²SCAN+rVV10", "program": "dft", "energy_above_hull_meV_per_atom": 0, "magnetic_order": "none"}, "notes_on_the_results": {"notes": ["Two bands meet at the valence top."]}, "run_times": {"this_property": ["r²SCAN+rVV10 single point with band energies (10 atoms, 75 k-points, bands at 27 k-points): 20 s on 4 vCPUs (AMD EPYC).", "r²SCAN+rVV10 single point with band energies, 5 runs (10 atoms, 75 k-points): from 23 s (bands at 114 k-points) to 87 s (bands at 320 k-points) on 16 vCPUs (AMD EPYC), summing to 3.5 min.", "BoltzTraP2, band interpolation and Boltzmann transport (10 atoms, 7 bands, 503 irreducible k-points): 9 s on 4 vCPUs (AMD EPYC).", "Together these used 58 vCPU-minutes."]}}